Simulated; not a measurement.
{"title": "Diffusion of Li through Rh, by vacancies", "series": ["Guests in Rh, on the host's site", "Li in elemental metals, on the host's site"], "method": "Plane-wave PAW DFT in our DFT code, in a neutral periodic cell of the ideal crystal, of fixed size, at 0 K, with no zero-point energy or spin–orbit coupling. The learned potential PET-OMat-S 1.0 proposed starting structures, and gives none of the values. r²SCAN relaxed them with quicker settings: a 2×2×2 k-mesh, a smearing of 0.2 eV, coarser grids, larger cores for a host's late metals, and plane waves that fade out around 390 eV. r²SCAN's energies are single points at those structures, on a 6×6×6 mesh (interpolated from a coarser one) with that cutoff at 450 eV and a search for lower electronic and magnetic states, and are extrapolated from a smearing of 0.1 eV to none. PBEsol, RPBE and optB86b-vdW gave single points on the coarse mesh, with spin only where r²SCAN has moments and with those structures stretched to each one's own lattice, and take r²SCAN's correction for the mesh.", "search": "The potential found 4 forms and tried 25 paths between them. r²SCAN then made 5 relaxations, screened the saddles that could matter by single points, and made 4 climbing-image elastic bands, from bent starts. No saddle's vibrations were calculated. The search allows one vacancy, within 4.9 Å of the guest, and at most one host atom on a wrong site, so it leaves out clusters of vacancies. This is diffusion through the perfect lattice, while in a real film grain boundaries are often much faster.", "definitions": "The migration barrier is the highest saddle of the lowest path found on which the guest can travel without end, over the defect's lowest form. The pair has to travel as a whole, so the vacancy must also get round the guest, or leave it and come back. A binding energy is positive where the two attract. The activation energies are the highest saddle over the lone guest on its site, with and without the cost of making the vacancy, and hold at low temperature while few guests are paired. But where a vacancy costs less than the binding energy, most guests on these sites are paired in equilibrium, so the one with equilibrium vacancies counts from the pair, and equals the migration barrier. Clusters aren't allowed for. A guest that prefers another sort of site has to pay that difference too. A removed host atom joins the host. A relaxation volume is by how much the defect would swell a free crystal, and directions are on the conventional cell's three axes.", "known_errors": "Against measurements, the main method's activation energies were 7% off on average (0.23 eV, and at worst 32% too low, for Pt in Pt) for self-diffusion in 9 metals, and 6% off on average (0.22 eV, and at worst 17% too high, for Al in Zr) for 14 solutes in Ni, W, Ti and Zr. Differences between guests in one host were off by 0.28 eV, which is 74% of their mean size, and 10 of the 11 over 0.3 eV had the right sign. That misses our mark for the differences. The barrier wasn't checked apart from the other terms. In tests, a final mesh 1.6 times as dense moved 9 barriers by 0.01 eV on average (0.4% of their size, and 0.03 eV at most), and 21 vacancies' formation energies by 0.03 eV on average (1.4% of their size, and 0.13 eV at most). Cells of twice the size moved 14 barriers by 0.09 eV on average (3.0% of their size, and 0.39 eV at most), and 12 vacancies' formation energies by 0.07 eV on average (2.3% of their size, and 0.29 eV at most). VASP in our DFT code's place moved 7 barriers by 0.01 eV on average (0.3% of their size, and 0.02 eV at most), and 4 vacancies' formation energies by 0.01 eV on average (0.3% of their size, and 0.02 eV at most). The search can miss a lower path or form. Of 53 routes that a test searched again, twice as hard and with other potentials, 4 ended with a saddle or a resting form over 0.1 eV lower, and 2 with one that much higher, by up to 23% of the barrier. Binding energies are less sure in proportion. The denser mesh moved 7 of them by 0.03 eV on average (9% of their size, and 0.06 eV at most), and the larger cells moved 10 by 0.04 eV (10%, and 0.14 eV at most).", "host": {"name": "Rh", "structure": "face-centred cubic", "space_group": "Fm-3m (225)", "r²SCAN lattice constants, Å": [3.801, 3.801, 3.801], "r²SCAN bulk modulus, GPa": 280, "supercell": "108 sites, at least 11.4 Å from their images"}, "values": {"migration barrier, eV": {"r²SCAN": 1.64, "PBEsol": 1.78, "RPBE": 1.52, "optB86b-vdW": 1.62}, "vacancy's formation energy, eV": {"r²SCAN": 1.84, "PBEsol": 2.17, "RPBE": 1.76, "optB86b-vdW": 2.04}, "activation energy with equilibrium vacancies, eV": {"r²SCAN": 3.48, "PBEsol": 3.94, "RPBE": 3.24, "optB86b-vdW": 3.65}, "binding energy of the lowest pair, eV": {"r²SCAN": 0.0, "PBEsol": 0.01, "RPBE": 0.04, "optB86b-vdW": 0.02}, "activation energy at a fixed concentration of vacancies, eV": {"r²SCAN": 1.63, "PBEsol": 1.77, "RPBE": 1.48, "optB86b-vdW": 1.6}, "r²SCAN binding energy of a pair 4.66 Å apart, eV": 0.0, "the path's highest hop that moves the guest": {"in which": "the guest moves 2.49 Å", "its top over the lowest pair, eV": {"r²SCAN": 0.52, "PBEsol": 0.54, "RPBE": 0.49, "optB86b-vdW": 0.52}}, "directions": "That barrier is for travel in all three dimensions.", "agreement": "r²SCAN, PBEsol, RPBE and optB86b-vdW put the migration barrier from 1.52 to 1.78 eV, a spread of 16% of r²SCAN's value."}, "rates": {"about": "Each is log₁₀ of a rate in s⁻¹, as ν exp(−E/kT) with that functional's energy. ν is 3.1 THz, the frequency in a sine-shaped well of the limiting hop's r²SCAN height, length and mass. That leaves out the entropy and the number of equivalent hops, which can add two or more decades, and an error of 0.1 eV is 0.75 decades at 400 °C.", "one pair's passages over the highest saddle": {"100 °C": {"r²SCAN": -9.6, "PBEsol": -11.6, "RPBE": -8.0, "optB86b-vdW": -9.4}, "400 °C": {"r²SCAN": 0.2, "PBEsol": -0.8, "RPBE": 1.1, "optB86b-vdW": 0.4}, "800 °C": {"r²SCAN": 4.8, "PBEsol": 4.1, "RPBE": 5.4, "optB86b-vdW": 4.9}}, "one guest atom's, with equilibrium vacancies": {"100 °C": {"r²SCAN": -34.5, "PBEsol": -40.7, "RPBE": -31.2, "optB86b-vdW": -36.8}, "400 °C": {"r²SCAN": -13.5, "PBEsol": -17.0, "RPBE": -11.7, "optB86b-vdW": -14.8}, "800 °C": {"r²SCAN": -3.8, "PBEsol": -6.0, "RPBE": -2.7, "optB86b-vdW": -4.6}}}, "the lowest form, in r²SCAN": {"form": "The guest is on a site of Rh, 0.0 Å from its centre. Empty site: Rh (4.7 Å from the guest).", "guest's nearest atoms' distances, Å": {"Rh": [2.66, 2.67, 2.67, 2.67, 2.68, 2.68, 2.68, 2.68, 2.68, 2.68, 2.7, 2.7]}, "guest's Bader charge, e": 0.85, "guest's Bader volume, Å³": 2.9, "guest's moment, μB": 0.0, "relaxation volume, Å³": -6.7, "atoms around the guest (x y z from it, Å)": "Rh 1.88 -0.01 -1.89; Rh -1.89 -0.01 1.88; Rh 1.89 1.89 0.00; Rh 1.89 0.00 1.89; Rh 1.89 -1.90 0.00; Rh 0.00 1.89 1.89; Rh 0.00 -1.90 1.89; Rh 0.00 1.89 -1.89; Rh -1.89 -0.01 -1.89; Rh -1.89 1.89 0.00; Rh -0.03 -1.92 -1.89; Rh -1.89 -1.92 -0.03"}, "the highest saddle, in r²SCAN": {"on a hop in which": "an atom of Rh moves 2.67 Å", "that atom's nearest atoms' distances, Å": {"Li": [2.36], "Rh": [2.42, 2.49, 2.57, 2.77, 2.77]}, "guest's nearest atoms' distances, Å": {"Rh": [2.36, 2.5, 2.5, 2.58, 2.61, 2.61, 2.67, 2.67, 2.74, 2.74, 2.86]}, "guest's Bader charge, e": 0.84, "guest's Bader volume, Å³": 2.8, "guest's moment, μB": 0.0, "relaxation volume, Å³": -5.2, "atoms around the guest (x y z from it, Å)": "Rh -0.92 -1.97 -0.92; Rh -0.08 1.69 1.83; Rh 1.83 1.69 -0.08; Rh 1.82 -0.22 1.82; Rh -1.99 1.68 -0.07; Rh -0.07 1.68 -1.99; Rh -1.98 -0.25 1.78; Rh 1.78 -0.25 -1.98; Rh -0.12 -2.12 1.73; Rh 1.73 -2.12 -0.12; Rh -2.02 -0.12 -2.02"}, "path": {"about": "Energies here are r²SCAN's with the quicker settings, over form A, which is the lowest with the final ones. These hops can be repeated without end, and each round advances the guest by 1.34 Å along [0 1 1] on average.", "forms": {"A": {"energy, eV": 0.0, "form": "The guest is on a site of Rh, 0.0 Å from its centre. Empty site: Rh (4.7 Å from the guest)."}, "B": {"energy, eV": 0.06, "form": "The guest is on a site of Rh, 0.1 Å from its centre. Empty site: Rh (2.6 Å from the guest)."}}, "hops": [{"from": "B", "to": "B", "in which": "an atom of Rh moves 2.67 Å", "top, eV": 1.54}, {"from": "B", "to": "B", "in which": "the guest moves 2.49 Å", "top, eV": 0.49}]}, "run_times": ["r²SCAN relaxation of the perfect supercell, in our DFT code (108 atoms): 53 s on 16 vCPUs (AMD EPYC).", "r²SCAN single points at the full cutoff, on the fine mesh with a search for lower electronic states, and on the coarse mesh, in our DFT code, 7 runs (107 to 108 atoms): 690 to 1,458 s each on 16 vCPUs (AMD EPYC, Intel Xeon).", "single points in PBEsol, RPBE, optB86b-vdW, in our DFT code, 4 runs (107 to 108 atoms): 174 to 1,583 s each on 8 vCPUs (AMD EPYC, Intel Xeon).", "relaxations of a reference crystal or molecule in each functional, in our DFT code, 4 runs (1 to 2 atoms): 6 to 16 s each on 8 vCPUs (AMD EPYC, Intel Xeon).", "a search for forms and paths with the learned potential PET-OMat-S 1.0, which only proposes structures (107 atoms): 279 s on 8 vCPUs (AMD EPYC).", "a stretch of the search for the lowest path, which is many r²SCAN relaxations and elastic bands, in our DFT code (107 atoms): 1,361 s on 16 vCPUs (AMD EPYC).", "a search for single sites' forms with the learned potential PET-OMat-S 1.0, which only proposes structures, 2 runs (107 to 108 atoms): 71 to 76 s each on 4 vCPUs (AMD EPYC, Intel Xeon).", "r²SCAN relaxations of one site, in our DFT code, 2 runs (107 to 108 atoms): 56 to 99 s each on 8 vCPUs (AMD EPYC)."]}